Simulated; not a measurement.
{"formula": "CoNi2Pt", "space_group": "P4/mmm", "property": "Bader charges", "method": {"name": "r²SCAN, with Bader's analysis of the density", "program": "our DFT code", "known_error": "In our tests on over 100 crystals, our DFT code's and VASP's mean charges of an element differed by 0.01 e in the median, and by about 0.3 e at most, in perchlorates, where our DFT code's match a calculation with all the electrons."}, "notes": ["A Bader charge is not an oxidation state: in a salt it's usually smaller, and in an alloy it also counts how the atoms share the space.", "Our own script averages the atoms' charges, and gives any maximum of the density on a bond between two like atoms of a non-metal or metalloid to those atoms.", "Electrons between the atoms, as in an electride, count as an atom's unless the density has a maximum there.", "The values leave out spin–orbit coupling.", "The remaining notes are on the crystal's structure and ground state.", "r²SCAN puts the magnetic metals Cr, Fe and Co too low in energy beside many of their compounds, so one that has been made can seem unstable, most of all where that element is among its competing phases.", "r²SCAN can give a metal moments that are too large, or that the real one lacks, and can choose the wrong order."], "values": {"mean_charges_e": {"Co": 0.46, "Ni": 0.16, "Pt": -0.79}, "mean_basin_volumes_Å3": {"Co": 10.1, "Ni": 10.5, "Pt": 16.9}}, "structure": {"cell": {"a": 3.624, "c": 3.658}, "sites": [["Co", "1a", 0, 0, 0], ["Ni", "2e", 0, 0.5, 0.5], ["Pt", "1c", 0.5, 0.5, 0]], "relaxed_in": "r²SCAN", "starting_structure": "a calculated one from the Alexandria database"}, "ground_state": {"method": "r²SCAN", "program": "our DFT code", "energy_above_hull_meV_per_atom": 14, "magnetic_order": "ferromagnetic"}, "run_times": {"this_property": ["Our DFT code, r²SCAN single point with Bader charges (4 atoms, 4,212 k-points, spin-polarised): 1.7 min on 4 vCPUs (AMD EPYC)."]}}